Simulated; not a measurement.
{"formula": "Ba4LaSe5", "space_group": "I4/mmm", "property": "relaxed structure and formation energy", "method": {"name": "r²SCAN+rVV10", "program": "dft"}, "notes": ["A learned potential took the relaxation's first steps, and DFT finished it. No distortion of lower symmetry was looked for, except any that an order of spins or orbitals brings, so the crystal may be unstable against one.", "The hull is built from a list of measured and predicted phases of these elements, in the same method. Most of those were relaxed by a learned potential and then loosely by DFT, which in a few left the potential's cell as it was.", "The states at the Fermi level are averaged over about 0.1 eV.", "A label such as Ba1 counts that element's sites, in the structure's order.", "The formation energy is relative to bcc Ba, double hcp La and trigonal Se.", "Our list of phases has no other structure of this formula, so none was compared."], "structure": {"cell": {"a": 4.585, "c": 32.455}, "sites": [["Ba", "4e", 0, 0, 0.1989], ["Ba", "4e", 0, 0, 0.4014], ["La", "2a", 0, 0, 0], ["Se", "2b", 0, 0, 0.5], ["Se", "4e", 0, 0, 0.0942], ["Se", "4e", 0, 0, 0.3005]], "relaxed_in": "r²SCAN+rVV10", "before_relaxation": {"source": "a calculated one from the Alexandria database", "space_group": "I4/mmm", "cell": {"a": 4.631, "c": 32.783}, "sites": [["Ba", "4e", 0, 0, 0.1989], ["Ba", "4e", 0, 0, 0.4017], ["La", "2a", 0, 0, 0], ["Se", "2b", 0, 0, 0.5], ["Se", "4e", 0, 0, 0.0935], ["Se", "4e", 0, 0, 0.3006]]}}, "values": {"formation_energy_eV_per_atom": -2.33, "energy_above_hull_meV_per_atom": 41, "cohesive_energy_eV_per_atom": 4.99, "band_gap_eV": 0.0, "states_at_fermi_level_per_eV_per_atom": 0.24, "unenhanced_sommerfeld_coefficient_mJ_per_K2_per_mol_of_atoms": 0.56, "density_g_per_cm3": 5.27, "volume_Å3_per_atom": 34.12, "magnetic_order": "none", "dimensions_of_bonding": 3, "is_polar": false, "nearest_neighbours_Å": {"La–Se": 3.06, "Ba–Se": 3.2}, "neighbours": {"Ba1": "6 Se (4 at 3.24, 1 at 3.30 and 1 at 3.40 Å) [BaSe₆ octahedron]", "Ba2": "6 Se (1 at 3.20, 4 at 3.25 and 1 at 3.28 Å) [BaSe₆ octahedron]", "La": "6 Se (2 at 3.06 and 4 at 3.24 Å) [LaSe₆ octahedron]", "Se1": "2 Ba at 3.20 Å and 4 La at 3.24 Å", "Se2": "1 La at 3.06 Å and 5 Ba (4 at 3.25 and 1 at 3.40 Å)", "Se3": "6 Ba (4 at 3.24, 1 at 3.28 and 1 at 3.30 Å)"}, "lowest_mixture_of_other_formulas": [{"formula": "BaSe", "space_group": "Fm-3m", "share_of_atoms": 0.8, "formation_energy_eV_per_atom": -2.395, "structure_is_from": "the Materials Project"}, {"formula": "LaSe", "space_group": "Fm-3m", "share_of_atoms": 0.2, "formation_energy_eV_per_atom": -2.274, "structure_is_from": "the Materials Project"}], "energy_above_that_mixture_meV_per_atom": 41}, "notes_on_the_results": {"notes": ["Through its 6 Se, Ba1 shares edges with 12 Ba, and corners with 5 Ba (Ba–Se–Ba 179 to 180°) and 1 La. Through its 6 Se, Ba2 shares edges with 8 Ba and 4 La, and corners with 6 Ba (Ba–Se–Ba 175 to 180°). Through its 6 Se, La shares edges with 8 Ba and 4 La, and corners with 2 Ba and 4 La (La–Se–La 180°).", "The relaxed crystal is itself among the listed phases, one from Alexandria.", "No lower state came from starting with parallel or opposed spins."], "on_the_method": {"known_error": "On compounds with a large volume per atom in our tests, it missed measured formation enthalpies by 0.06 eV per atom and volumes by 1.7% on average. Its competing phases and elements may have used any of our builds. Put on one zero, their energies agreed within 0.13 meV per atom in nine of ten, but about one magnetic run in fifty ended in another state."}}, "run_times": {"relaxation_and_ground_state": ["The learned potential PET-MAD, first guess at the structure, which DFT may not use (10 atoms): 15 s on 4 vCPUs (AMD EPYC).", "r²SCAN+rVV10 single point, 7 runs (10 atoms): from 13 s (25 k-points, spin-polarised) to 20 s (256 k-points) on 4 vCPUs (AMD EPYC), summing to 1.9 min.", "r²SCAN+rVV10 single point, 3 runs (20 atoms, spin-polarised, light settings): from 12 s (100 k-points) to 13 s (64 k-points) on 16 vCPUs (AMD EPYC), summing to 38 s.", "r²SCAN+rVV10 relaxation (10 atoms, 128 k-points, 5 steps): 11 s on 16 vCPUs (AMD EPYC).", "r²SCAN+rVV10 single point with band energies (10 atoms, 144 k-points, bands at 91 k-points): 13 s on 16 vCPUs (AMD EPYC).", "Together these used 25 vCPU-minutes."]}}